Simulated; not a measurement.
{"formula": "Sc5CoNi4", "space_group": "P4/mmm", "property": "magnetocrystalline anisotropy and orbital moments", "method": {"name": "r²SCAN with spin–orbit coupling, in the projected form, by second variation, summed by tetrahedra", "program": "dft", "known_error": "On 20 ferromagnetic metals in our tests, given their measured structures and orders, it had the measured easy direction for 16 and the anisotropy constant within a factor of two for 10, but another order can reverse its sign. r²SCAN has no unique form for spins that can tilt. On 60 random magnets with small cells, in the DFT code but with smearing, older PAW data and coarser k-meshes, the spin–orbit part in its multicollinear form, which we trust less, differed from the projected form's by a median of 21%, and had the other sign for 6. In the projected form, second variation came within 10% of self-consistent runs for 56 of the 58 of those that had both."}, "notes": ["The anisotropy is for 0 K, and includes the dipolar energy. We haven't tested the orbital moments against measurements.", "An element's sites are numbered as they come in the structure.", "The remaining notes are on the crystal's structure and ground state.", "r²SCAN puts the magnetic metals Cr, Fe and Co too low in energy beside many of their compounds, so one that has been made can seem unstable, most of all where that element is among its competing phases.", "r²SCAN can give a metal moments that are too large, or that the real one lacks, and can choose the wrong order."], "values": {"anisotropy_constant_MJ_per_m3": -0.026, "anisotropy_energy_meV_per_magnetic_atom": -0.025, "easy_plane_at_right_angles_to": "c", "direction_is_clear_of_the_k_point_error": true, "orbital_moments_μB": {"spins along c": {"Sc3": -0.006, "Co": 0.043, "Ni1": 0.004, "Ni2": 0.009}, "spins along a": {"Sc3": -0.005, "Co": 0.046, "Ni1": 0.007, "Ni2": 0.014}}}, "structure": {"cell": {"a": 3.153, "c": 15.677}, "sites": [["Sc", "1a", 0, 0, 0], ["Sc", "2g", 0, 0, 0.2002], ["Sc", "2g", 0, 0, 0.4012], ["Co", "1d", 0.5, 0.5, 0.5], ["Ni", "2h", 0.5, 0.5, 0.1006], ["Ni", "2h", 0.5, 0.5, 0.2991]], "relaxed_in": "r²SCAN", "starting_structure": "a calculated one from the Alexandria database"}, "ground_state": {"method": "r²SCAN", "program": "dft", "energy_above_hull_meV_per_atom": 5, "magnetic_order": "antiferromagnetic"}, "notes_on_the_results": {"notes": ["In the calculated order, spins are parallel out to 14.10 Å, and opposed in all of the Co–Co pairs at 15.68 Å and in none at 15.77 Å. The real crystal's pattern can be another.", "Spin–orbit coupling is added to the collinear state by second variation. In r²SCAN the spin moments within atomic spheres are Sc3 ±0.18, Co ±1.31, Ni1 ±0.10, Ni2 ±0.19 μB.", "The spins lie in the plane at right angles to c. Along c they cost 0.0255 meV per magnetic atom more, so K = −0.0262 MJ/m³, to within about 0.0008 from the k-points and how they are summed.", "In meV per magnetic atom, the energy along a less that along c is made of −0.0206 from spin–orbit coupling in second variation with smearing, +0.0016 from removing the smearing and −0.0065 from the dipolar fields between the atoms (without a sample's shape). Half the change in each element's spin–orbit energy is Sc +0.0010, Co −0.0370, Ni +0.0154. That splits what two elements cause together equally between them, and would add up to the first part if second order were exact.", "Orbital moments are means over a site's atoms, projected on orthogonalised (Löwdin) atomic orbitals, in second variation, and positive where parallel to the atom's spin.", "The dipolar part is summed over the spin density of the run without spin–orbit coupling. It leaves out each atom's field on itself, taking an atom to be all the points that lie nearest to it. With touching spheres as the atoms, it would be −0.0058 meV per magnetic atom, in place of −0.0065.", "In its projected form, r²SCAN sees the spin density only along the direction that is being tested, so a tilt of the spins away from that direction has no exchange field.", "The finest k-mesh has 1,296 points. The directions' energies are summed on it by tetrahedra, which have no smearing but converge more slowly with the k-mesh. The density, the spin and orbital moments and the elements' shares have a Gaussian smearing of 0.1 eV. The PAW data and the cutoff, of 561 eV, are the defaults of the DFT code."]}, "run_times": {"this_property": ["r²SCAN single point (20 atoms, 162 k-points, spin-polarised): 54 s on 8 vCPUs (Intel Xeon).", "NumPy and SciPy, dipolar sum over the spin density: 10 s on 8 vCPUs (Intel Xeon).", "r²SCAN single point with force-theorem magnetic anisotropy, continued from the converged state, 2 runs (20 atoms, 162 k-points, spin-polarised): 2.1 min and 5.9 min (1,296-point k-mesh for the non-self-consistent bands) on 8 vCPUs (Intel Xeon).", "Together these used 73 vCPU-minutes."]}}